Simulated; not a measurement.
{"formula": "ScMg2Zr4", "space_group": "Cmmm", "property": "magnetic ground state among collinear orders", "method": {"name": "r²SCAN", "program": "dft", "known_error": "On metals with no moment on V to Ni or in an f shell in our tests, it told rightly whether a magnet has a net moment or is an antiferromagnet in 4 of 7, gave moments to 7 of 18 that have no magnetic order, and made weak magnets' moments several times too large. Its competing phases and elements may have used any of our builds. Put on one zero, their energies agreed within 0.13 meV per atom in nine of ten, but about one magnetic run in fifty ended in another state."}, "notes": ["The moments are spins alone, and a site's is that within a sphere whose radius is about 0.4 of its atom's shortest bond.", "A label such as Zr1 counts that element's sites, in the structure's order.", "The polarisation is averaged over about 0.1 eV."], "caution": "Some of these results are doubtful; see the notes after them.", "values": {"magnetic_order": "ferromagnetic", "kind_of_order_is_decided_in_this_method": false, "net_moment_μB_per_formula_unit": 1.37, "magnetisation_T": 0.096, "site_moments_μB": {"Sc": 0.29, "Zr1": 0.07, "Zr2": 0.2}, "spin_polarisation_at_fermi_level_percent": 1, "list_of_orders": [{"order": "parallel spins", "energy_meV_per_magnetic_atom": 0}, {"order": "spins opposed in none of the Sc–Sc pairs at 3.12 Å and all of the Zr2–Zr2 pairs at 12.33 Å", "energy_meV_per_magnetic_atom": 1.3}, {"order": "spins opposed in 1/4 of the Sc–Sc pairs at 3.12 Å (0.2 μB on only half of the Zr)", "energy_meV_per_magnetic_atom": 6.3}]}, "structure": {"cell": {"a": 3.12, "b": 34.45, "c": 3.102}, "sites": [["Sc", "2a", 0, 0, 0], ["Mg", "4j", 0, 0.2901, 0.5], ["Zr", "4i", 0, 0.1379, 0], ["Zr", "4j", 0, 0.4277, 0.5]], "relaxed_in": "r²SCAN", "starting_structure": "a calculated one from the Alexandria database"}, "ground_state": {"method": "r²SCAN", "program": "dft", "energy_above_hull_meV_per_atom": 105}, "notes_on_the_results": {"notes": ["By their coarse meshes of k-points, the list's energies can be several meV off.", "The magnetic order is undecided, since the lowest states are too close to rank with confidence. One of them has opposed spins and no net moment, and the values are for another. DFT often gives a metal weak moments that the real one lacks, so this one's may not be real.", "This is the lowest state found from 15 collinear starts. The list's distances and energies, per magnetic atom, are from rougher runs with fewer k-points, on the structure relaxed from parallel spins. With the two compared states relaxed and with the full k-points, the best other state lies 0.5 meV per magnetic atom higher. The list leaves out the state without moments, which lies at +10.2. The atoms that count as magnetic here are all of the Sc and half of the Zr."]}}